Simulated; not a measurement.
{"formula": "Ba3CrS5", "space_group": "P6_3/mcm", "property": "magnetic moments under pressure", "method": {"name": "r²SCAN+rVV10, from cells of slightly less and more volume with the shape and atoms relaxed, at 0 K", "program": "dft", "known_error": "In our tests of r²SCAN on three strongly magnetic metals, the net moment's fall with pressure was within 12% of the measured one in two of them, but three times too small in YFe₂, and in 29 crystals whose d ln m/d ln V was 1 or more, another meta-GGA found no magnetic order in half, and typically differed by a factor of two in the rest."}, "notes": ["The remaining notes are on the crystal's structure and ground state.", "Without a U, r²SCAN+rVV10 can turn an insulating sulfide or selenide with moments into a metal, as r²SCAN did GaV₄S₈ in our tests, though most such metals had no gap in HSE06 either.", "r²SCAN+rVV10 can give a metal moments that are too large, or that the real one lacks, and can choose the wrong order."], "structure": {"cell": {"a": 9.159, "c": 6.05}, "sites": [["Ba", "6g", 0.3827, 0, 0.25], ["Cr", "2b", 0, 0, 0], ["S", "4d", "1/3", "2/3", 0], ["S", "6g", 0.788, 0, 0.25]], "relaxed_in": "r²SCAN+rVV10", "starting_structure": "a calculated one from the Materials Project"}, "values": {"log_moment_slope_with_log_volume": 0.25, "hydrostatic_bulk_modulus_GPa": 49.0}, "ground_state": {"method": "r²SCAN+rVV10", "program": "dft", "energy_above_hull_meV_per_atom": 48, "magnetic_order": "ferrimagnetic"}, "notes_on_the_results": {"notes": ["With 2% less and more volume (steps of 0.02 in ln V), and the shape and atoms relaxed, in the same magnetic order, the pressure changes by +1.03 and −0.93 GPa, which is a bulk modulus of 49.0 GPa. Each 1% of volume changes a by 0.31% and c by 0.37%.", "The integral of the spin density's size, which is 0.40 μB per atom, changes by −0.50% when squeezed and by +0.48% when stretched, so d ln m/d ln V is 0.25. The net moment doesn't change.", "The remaining notes are on the crystal's structure and ground state.", "The crystal's relaxation began in space group P6_3cm with 18 atoms in the primitive cell, and ended within 0.03 Å of the higher symmetry of space group P6_3/mcm."]}, "run_times": {"this_property": ["r²SCAN+rVV10 relaxation in a fixed cell, 5 runs (18 atoms, 288 k-points, spin-polarised): from 31 s (1 step) to 57 s (3 steps) on 16 vCPUs (AMD EPYC), summing to 3.9 min."]}}